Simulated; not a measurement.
{"material": "amorphous SiO₂/largely crystalline HfO₂ with an oxide layer of 75% Sn and 25% W", "family": "dipole layers between amorphous silica and largely crystalline hafnia", "design": {"dopant": "Sn", "codopant": "W", "share": 25}, "added_cations_1e14_per_cm2": {"Sn": 5.44, "W": 1.81}, "method": "Learned potentials made this structure. NEP89 quenched the two films, and PET-MAD relaxed them, and then, with every mass set to 25 u, melted the middle of the stack at 5000 K, held it at 3200 K for 4.5 ps, cooled it to 1400 K in 9 ps and then to 100 K, and relaxed it. r²SCAN at 500 eV (PAW, Γ point, dipole correction) then relaxed it for up to 12 steps, towards 0.12 eV/Å. Atoms tagged 0 stayed where the potentials put them, and those tagged 2 moved as one body. The undoped stacks' and crystalline oxides' values were calculated beforehand in the DFT code, with the same PAW files. A threshold shift is the vacuum step of a blank, which is the same stack with a layer of HfO₂, less this stack's.", "check_against_measurements": "This method missed its check: for six elements, differences between mean shifts were 0.32 V off, where 0.25 was allowed and predicting no change gives 0.44. That supports a large change's direction, and not its size. The other quantities are unchecked. No measured shift was compared for Sn. No measured shift was compared for W.", "limits": "There is no silicon channel, gate metal or fixed charge, and the layer was put at the interface by hand. The potentials have no explicit long-range electrostatics. PET-MAD's energies favour large dipoles more than r²SCAN's do, so it probably exaggerates differences between layers. The slab's free faces can set its gap. The melt's height is fixed by an assumed volume for each oxide, which the added thickness mostly repeats.", "note": "This is one small glass. Its step scatters from glass to glass by 0.6 to 1.2 V, depending on the layer, so only the mean of many is a prediction. A state's shares are as the DFT code divides it among the atoms, and another division would give other shares.", "zero_of_the_shifts": "The blank only adds HfO₂ to HfO₂, which should shift nothing, yet its vacuum step lies 0.26 ± 0.05 V from that of the stack with no layer, for an unknown cause. So the zero of these shifts is unsure by about that much, and those from the blank were mostly more negative than the measured ones. This layer's mean shift is negative from the blank and positive from the stack with no layer, so the calculation doesn't show which way it moves a threshold.", "threshold_shift_of_all_cells_V": {"mean": -0.111, "standard_error": 0.076, "cells": 116, "mean_from_the_stack_with_no_layer": 0.153}, "r2SCAN": {"vacuum_step_hafnia_less_silica_eV": -1.518, "slab_gap_eV": 2.892, "highest_filled_state_shares": {"O": 0.96, "Si": 0.0, "Hf": 0.02, "Sn": 0.02, "W": 0.0}, "lowest_empty_state_shares": {"O": 0.57, "Si": 0.01, "Hf": 0.03, "Sn": 0.32, "W": 0.07}, "threshold_shift_V": 0.542, "largest_force_left_eV_per_angstrom": 0.686, "dopants": {"Sn": {"effective_coordination_number": 4.89, "oxygen_bond_angstrom": 2.035, "share_of_its_oxygens_on_Si": 0.16, "share_of_its_oxygens_on_Hf": 0.6}, "W": {"effective_coordination_number": 3.99, "oxygen_bond_angstrom": 1.794, "share_of_its_oxygens_on_Si": 0.0, "share_of_its_oxygens_on_Hf": 0.44}}, "Si_O_Si_bridges": 46, "oxygens_on_one_Si": 4, "O_O_bonds": 0}, "structure_from_the_learned_potentials": {"cell_angstrom": [10.5, 10.5, 30.0], "elements": "O O O O O O Si O Si Si Si O O O O O Si Si Si O O O O O O Si Si Si O O O Si O O O O Si O O O O Si O O O O Si Si O O Si Si O O Si O O O O O Si Si Si Si O O O Si O O O Si O O Hf O O Hf O Hf O O O Hf O Hf O O O O Hf O Hf Hf Hf Hf O O O O O O Hf O O O Hf O Hf O O O O Hf O O Hf Hf O O O Hf O O Hf O Hf O O O Hf Hf O O O Hf Hf O O O O Hf O O O O O O O O Sn W Sn O Sn O O W O Sn O Sn O O O O Sn O O O", "tags": "10111001101101000101001001100010000101111001000010001111001111100101010121112212222122111221211121121122211112112222121221122112211122122111222111111111111111111111111111", "positions_angstrom": [[7.687, 2.589, 9.891], [5.072, 6.774, 6.598], [5.996, 5.747, 9.64], [7.608, 4.317, 11.698], [0.27, 7.839, 11.763], [7.881, 7.636, 6.261], [1.552, 8.604, 6.603], [4.378, 9.629, 12.527], [4.555, 5.079, 9.701], [4.148, 9.952, 6.436], [8.13, 0.107, 11.788], [3.78, 5.558, 11.019], [2.979, 3.093, 6.505], [8.139, 0.38, 15.637], [3.766, 5.393, 8.328], [9.77, 1.144, 8.693], [4.413, 2.364, 6.737], [5.737, 8.749, 12.371], [8.202, 1.289, 9.096], [4.785, 3.534, 9.981], [1.189, 4.68, 8.087], [5.832, 3.13, 6.429], [1.703, 9.906, 12.567], [2.469, 7.542, 7.468], [9.342, 5.638, 5.54], [1.509, 6.864, 11.354], [2.962, 8.897, 12.775], [9.357, 4.074, 5.986], [6.7, 7.83, 8.452], [0.802, 9.751, 7.467], [1.326, 6.554, 9.788], [0.252, 5.694, 8.948], [4.373, 0.968, 5.888], [9.897, 6.681, 7.948], [2.63, 5.498, 6.005], [8.033, 6.816, 10.732], [3.447, 0.871, 8.89], [8.142, 1.669, 12.27], [0.65, 9.903, 10.092], [5.754, 2.308, 11.882], [9.384, 5.704, 12.791], [7.42, 2.819, 6.709], [1.883, 1.278, 8.707], [3.141, 3.148, 11.952], [0.444, 3.66, 5.898], [4.423, 2.023, 8.325], [1.805, 4.212, 6.63], [0.62, 0.262, 8.706], [5.8, 8.174, 10.849], [3.784, 10.035, 8.028], [9.432, 7.019, 6.407], [6.34, 7.835, 6.875], [5.715, 7.544, 13.437], [9.78, 5.034, 10.117], [6.664, 7.179, 9.934], [2.807, 7.808, 11.57], [8.34, 2.939, 5.3], [7.462, 1.465, 7.642], [9.34, 6.629, 19.048], [3.821, 1.029, 10.474], [4.344, 2.449, 11.094], [8.731, 5.459, 11.332], [3.094, 4.754, 12.255], [3.541, 6.37, 7.053], [8.438, 3.956, 7.384], [7.899, 0.059, 10.145], [2.795, 9.296, 5.731], [7.261, 2.772, 11.451], [5.598, 9.187, 6.311], [9.594, 10.106, 12.22], [0.24, 7.899, 5.864], [0.44, 9.454, 11.644], [7.828, 3.162, 22.681], [5.866, 1.256, 17.346], [2.538, 6.726, 20.459], [4.969, 4.297, 17.381], [7.828, 10.163, 22.682], [3.99, 1.408, 23.179], [8.994, 8.368, 21.05], [1.324, 6.657, 24.274], [7.872, 1.41, 24.639], [10.356, 6.659, 22.88], [10.355, 3.159, 22.882], [7.748, 3.343, 20.572], [2.619, 4.908, 24.65], [1.324, 3.157, 24.274], [0.926, 0.406, 15.201], [3.029, 1.804, 17.161], [3.502, 3.422, 19.094], [7.871, 4.91, 24.637], [6.579, 3.157, 24.268], [6.526, 5.074, 20.889], [9.242, 4.908, 23.166], [2.218, 3.149, 20.676], [5.104, 4.826, 19.447], [10.137, 1.438, 19.335], [0.178, 1.408, 24.694], [9.076, 4.895, 21.048], [8.635, 1.418, 20.931], [5.432, 1.407, 24.7], [5.386, 10.32, 15.042], [3.203, 5.918, 16.169], [1.325, 10.157, 24.274], [0.178, 4.909, 24.696], [2.578, 6.661, 22.692], [6.6, 8.117, 20.175], [0.072, 4.853, 18.911], [5.958, 5.972, 15.529], [10.364, 8.442, 19.088], [10.354, 10.158, 22.883], [1.106, 4.563, 17.173], [1.404, 6.756, 18.629], [5.102, 10.158, 22.887], [6.578, 6.657, 24.268], [2.619, 1.411, 24.651], [5.431, 8.407, 24.699], [4.962, 8.678, 19.144], [9.242, 1.408, 23.167], [3.651, 1.482, 20.912], [2.577, 3.162, 22.691], [7.829, 6.662, 22.681], [7.9, 6.562, 20.502], [0.288, 8.687, 17.155], [2.619, 8.41, 24.648], [3.991, 8.408, 23.177], [1.257, 8.395, 20.621], [2.314, 10.218, 20.599], [5.432, 4.908, 24.699], [7.871, 8.409, 24.636], [1.053, 10.355, 18.966], [4.624, 1.55, 18.957], [1.738, 0.012, 16.96], [0.177, 8.407, 24.696], [5.103, 3.158, 22.887], [4.2, 6.727, 19.146], [6.579, 10.157, 24.269], [9.242, 8.408, 23.166], [3.604, 10.242, 18.931], [6.002, 2.873, 19.697], [8.988, 10.064, 19.071], [5.103, 6.657, 22.885], [3.99, 4.907, 23.178], [2.577, 10.164, 22.692], [3.742, 4.95, 21.068], [8.998, 3.291, 19.006], [3.781, 8.525, 20.969], [9.874, 3.204, 14.541], [0.939, 2.996, 19.175], [5.916, 0.052, 19.836], [1.268, 5.058, 20.543], [1.663, 7.231, 16.571], [6.889, 4.938, 16.646], [9.853, 5.173, 14.614], [1.622, 5.482, 12.252], [2.991, 3.883, 17.063], [0.593, 6.574, 15.043], [2.844, 8.841, 16.814], [6.484, 10.438, 16.326], [1.048, 1.348, 20.98], [9.821, 1.494, 15.476], [8.584, 5.516, 16.162], [4.328, 6.64, 14.554], [7.022, 9.73, 12.54], [10.38, 1.37, 17.343], [3.876, 4.971, 13.631], [7.108, 3.314, 16.129], [7.667, 9.953, 20.571], [6.922, 5.482, 18.46], [6.133, 8.986, 17.394], [2.957, 8.057, 14.183]]}, "structure_after_r2SCAN": {"cell_angstrom": [10.5, 10.5, 30.0], "elements": "O O O O O O Si O Si Si Si O O O O O Si Si Si O O O O O O Si Si Si O O O Si O O O O Si O O O O Si O O O O Si Si O O Si Si O O Si O O O O O Si Si Si Si O O O Si O O O Si O O Hf O O Hf O Hf O O O Hf O Hf O O O O Hf O Hf Hf Hf Hf O O O O O O Hf O O O Hf O Hf O O O O Hf O O Hf Hf O O O Hf O O Hf O Hf O O O Hf Hf O O O Hf Hf O O O O Hf O O O O O O O O Sn W Sn O Sn O O W O Sn O Sn O O O O Sn O O O", "tags": "10111001101101000101001001100010000101111001000010001111001111100101010121112212222122111221211121121122211112112222121221122112211122122111222111111111111111111111111111", "positions_angstrom": [[7.706, 2.618, 9.867], [5.072, 6.774, 6.598], [5.893, 5.845, 9.776], [7.631, 4.402, 11.677], [0.266, 7.88, 11.702], [7.881, 7.636, 6.261], [1.552, 8.604, 6.603], [4.352, 9.757, 12.402], [4.488, 5.119, 9.746], [4.148, 9.952, 6.436], [8.16, 0.214, 11.792], [3.712, 5.539, 11.1], [2.979, 3.093, 6.505], [8.268, 0.82, 15.151], [3.766, 5.393, 8.328], [9.77, 1.144, 8.693], [4.413, 2.364, 6.737], [5.745, 8.952, 12.257], [8.202, 1.289, 9.096], [4.712, 3.57, 9.989], [1.189, 4.68, 8.087], [5.832, 3.13, 6.429], [1.682, 9.959, 12.522], [2.469, 7.542, 7.468], [9.342, 5.638, 5.54], [1.489, 6.879, 11.353], [2.967, 9.019, 12.731], [9.357, 4.074, 5.986], [6.7, 7.83, 8.452], [0.802, 9.751, 7.467], [1.359, 6.542, 9.788], [0.252, 5.694, 8.948], [4.373, 0.968, 5.888], [9.897, 6.681, 7.948], [2.63, 5.498, 6.005], [8.018, 6.895, 10.699], [3.447, 0.871, 8.89], [8.225, 1.782, 12.246], [0.646, 9.908, 10.079], [5.802, 2.361, 11.843], [9.324, 5.949, 12.792], [7.42, 2.819, 6.709], [1.883, 1.278, 8.707], [3.178, 3.141, 12.053], [0.444, 3.66, 5.898], [4.423, 2.023, 8.325], [1.805, 4.212, 6.63], [0.62, 0.262, 8.706], [5.822, 8.366, 10.758], [3.784, 10.035, 8.028], [9.432, 7.019, 6.407], [6.34, 7.835, 6.875], [5.798, 7.722, 13.301], [9.78, 5.093, 10.139], [6.642, 7.248, 9.944], [2.804, 7.783, 11.681], [8.34, 2.939, 5.3], [7.462, 1.465, 7.642], [9.315, 7.467, 18.512], [3.816, 1.065, 10.476], [4.354, 2.469, 11.115], [8.742, 5.572, 11.352], [2.996, 4.737, 12.314], [3.541, 6.37, 7.053], [8.438, 3.956, 7.384], [7.901, 0.091, 10.165], [2.795, 9.296, 5.731], [7.305, 2.861, 11.423], [5.598, 9.187, 6.311], [9.595, 10.153, 12.228], [0.24, 7.899, 5.864], [0.416, 9.487, 11.621], [7.747, 4.028, 22.122], [5.984, 1.887, 16.933], [2.478, 7.493, 19.896], [5.154, 4.566, 16.93], [7.746, 11.029, 22.122], [3.908, 2.274, 22.619], [8.901, 9.24, 20.489], [1.243, 7.523, 23.714], [7.79, 2.276, 24.079], [10.275, 7.525, 22.32], [10.274, 4.025, 22.322], [7.694, 4.209, 20.032], [2.538, 5.774, 24.09], [1.243, 4.023, 23.715], [1.171, 1.005, 14.8], [3.109, 2.514, 16.65], [3.401, 4.315, 18.514], [7.79, 5.776, 24.077], [6.498, 4.023, 23.709], [6.431, 5.958, 20.343], [9.16, 5.774, 22.606], [2.132, 4.005, 20.116], [5.071, 5.628, 18.886], [10.088, 2.271, 18.785], [0.097, 2.274, 24.135], [8.986, 5.753, 20.504], [8.546, 2.24, 20.35], [5.351, 2.273, 24.14], [5.422, 11.202, 14.532], [3.437, 6.476, 16.077], [1.244, 11.023, 23.715], [0.096, 5.775, 24.136], [2.497, 7.527, 22.133], [6.527, 8.913, 19.458], [0.017, 5.644, 18.233], [6.203, 5.84, 14.885], [10.303, 9.266, 18.511], [10.273, 11.023, 22.323], [1.033, 5.124, 16.379], [1.394, 7.354, 17.993], [5.021, 11.024, 22.327], [6.497, 7.522, 23.708], [2.538, 2.277, 24.091], [5.35, 9.272, 24.14], [4.785, 9.491, 18.456], [9.16, 2.274, 22.607], [3.57, 2.349, 20.358], [2.495, 4.028, 22.132], [7.748, 7.527, 22.122], [7.826, 7.423, 19.947], [0.518, 9.471, 16.637], [2.538, 9.276, 24.088], [3.91, 9.273, 22.617], [1.196, 9.148, 19.99], [2.284, 11.065, 20.067], [5.35, 5.773, 24.14], [7.79, 9.275, 24.076], [0.987, 11.148, 18.506], [4.647, 2.426, 18.391], [1.877, 0.712, 16.621], [0.096, 9.272, 24.137], [5.021, 4.023, 22.327], [4.173, 7.491, 18.632], [6.497, 11.022, 23.709], [9.161, 9.273, 22.606], [3.513, 11.176, 18.389], [5.912, 3.672, 19.339], [8.913, 10.866, 18.47], [5.022, 7.523, 22.325], [3.908, 5.773, 22.618], [2.495, 11.03, 22.132], [3.656, 5.755, 20.518], [8.955, 4.087, 18.454], [3.691, 9.37, 20.368], [10.154, 3.648, 14.082], [0.9, 3.834, 18.554], [5.786, 0.818, 19.303], [1.152, 5.87, 19.964], [1.898, 7.982, 16.092], [7.103, 5.165, 16.253], [10.249, 5.577, 14.511], [1.523, 5.477, 12.264], [3.001, 4.503, 16.487], [0.709, 7.256, 14.69], [3.118, 9.461, 16.753], [6.543, 11.133, 15.811], [0.963, 2.217, 20.42], [9.938, 1.942, 14.966], [8.816, 5.887, 15.99], [4.501, 6.764, 14.382], [7.004, 9.913, 12.545], [10.475, 2.06, 16.826], [3.622, 5.072, 13.781], [7.566, 3.558, 15.87], [7.565, 10.771, 19.968], [6.951, 6.031, 17.943], [6.108, 9.651, 16.772], [3.129, 8.322, 14.21]]}, "run_times": ["melt and quench of 2 cells with the learned potential PET-MAD, 64 runs (170 atoms): 2,104 to 5,144 s each on 4 vCPUs (AMD EPYC, Intel Xeon).", "r²SCAN relaxation, 128 runs (170 atoms): 124 to 938 s each on 16 vCPUs (AMD EPYC, Intel Xeon).", "HSE06 single point, 3 runs (170 atoms): 432 to 1,078 s each on 16 vCPUs (AMD EPYC, Intel Xeon)."]}